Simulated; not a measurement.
{"formula": "CoGaRhS4", "space_group": "P4_122", "property": "magnetic ground state among collinear orders", "method": {"name": "r²SCAN", "program": "dft", "known_error": "On metals of V to Ni other than oxides and halides in our tests, it told rightly whether a magnet has a net moment or is an antiferromagnet in 82 of 96, made strong magnets' net moments 14% too large on average, and gave moments to 13 of 22 that have no magnetic order. Its competing phases and elements may have used any of our builds. Put on one zero, their energies agreed within 0.13 meV per atom in nine of ten, but about one magnetic run in fifty ended in another state."}, "notes": ["The moments are spins alone, and a site's is that within a sphere whose radius is about 0.4 of its atom's shortest bond.", "The polarisation is averaged over about 0.1 eV.", "Without a U, r²SCAN can turn an insulating sulfide or selenide with moments into a metal, as r²SCAN did GaV₄S₈ in our tests, though most such metals had no gap in HSE06 either.", "r²SCAN can give a metal moments that are too large, or that the real one lacks, and can choose the wrong order."], "caution": "Some of these results are doubtful; see the notes after them.", "structure": {"cell": {"a": 6.936, "c": 9.875}, "sites": [["Co", "4a", 0, 0.2473, 0], ["Ga", "4c", 0.2501, 0.2501, 0.375], ["Rh", "4b", 0.5, 0.2457, 0], ["S", "8d", 0.0199, 0.244, 0.7645], ["S", "8d", 0.2441, 0.4721, 0.9895]], "relaxed_in": "r²SCAN", "starting_structure": "a calculated one from the Open Quantum Materials Database"}, "values": {"magnetic_order": "ferromagnetic", "kind_of_order_is_decided_in_this_method": true, "net_moment_μB_per_formula_unit": 1.0, "magnetisation_T": 0.098, "site_moments_μB": {"Co": 0.92, "Rh": 0.06}, "spin_polarisation_at_fermi_level_percent": 100, "whole_band_gap_of_the_insulating_spin_eV": 0.76, "list_of_orders": [{"order": "parallel spins", "energy_meV_per_magnetic_atom": 0}, {"order": "spins opposed in half of the Co–Co pairs at 3.46 Å, 2/3 at 6.02 Å and all at 6.06 Å", "energy_meV_per_magnetic_atom": 26}, {"order": "spins opposed in none of the Co–Co pairs at 3.46 Å, 1/3 at 6.02 Å and half at 6.06 Å", "energy_meV_per_magnetic_atom": 27}, {"order": "spins opposed in 1/4 of the Co–Co pairs at 3.46 Å, half at 6.02 Å and half at 6.06 Å", "energy_meV_per_magnetic_atom": 44}, {"order": "spins opposed in all of the Co–Co pairs at 3.46 Å, 2/3 at 6.02 Å and none at 6.06 Å", "energy_meV_per_magnetic_atom": 56}]}, "ground_state": {"method": "r²SCAN", "program": "dft", "energy_above_hull_meV_per_atom": 58}, "notes_on_the_results": {"notes": ["By their coarse meshes of k-points, the list's energies can be several meV off.", "This is the lowest state found from 14 collinear starts. The list's distances and energies, per Co, are from rougher runs with fewer k-points, on the structure relaxed from parallel spins. With the two compared states relaxed and with the full k-points, the best other state lies 20 meV per Co higher. The list leaves out further states, from +51 up.", "It is a half-metal, with its gap in the minority spin."]}}